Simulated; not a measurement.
{"formula": "AlF3", "space_group": "P4/nmm", "property": "lattice thermal conductivity", "of": {"temperature_K": 300}, "method": {"name": "the phonons' Boltzmann equation with three-phonon, four-phonon and isotope scattering, and wave-like tunnelling between branches, on forces from r²SCAN", "program": "The DFT code, phono3py 4.13 and FourPhonon 1.3, with our own scripts for the force constants", "known_error": "In our test of r²SCAN near 300 K on 44 crystals that are bonded in three dimensions, it lay typically 13% above single crystals' measured values and 50% above polycrystals', and one in ten was off by a factor of 2."}, "notes": ["The conductivity is a mean over directions, for the perfect lattice as it is at 0 K, whether or not that survives to this temperature.", "The force constants were fitted to the forces in 22 randomly displaced supercells, with Born charges found by perturbation theory with r²SCAN.", "The strongest bonds set the cubic forces' share, which says little of a loosely held atom.", "The carriers' medians are weighted by the heat that each mode carries, and that of the free path needn't be the product of the other two. These medians follow whichever modes still carry the heat, so more scattering can raise them.", "Branches are counted from the lowest at each wavevector.", "The phonons' mesh has 45 wavevectors, and a listed mode's share of the heat is that of all its equivalent wavevectors together. The modes nearest Γ also stand for the longer waves that the mesh misses, so their shares, and those of the lowest frequencies, depend on the mesh.", "Tunnelling between branches is in the conductivity, and is left out of the shares of the heat and of the medians.", "An element's sites are numbered in the order in which the structure lists them.", "Wavevectors q are in the reciprocal axes of the conventional cell.", "The remaining notes are on the crystal's structure and ground state.", "A real form can lie above another if it is made at high pressure or temperature. DFT can also misrank two forms, as r²SCAN puts rutile above anatase, and hcp Co above bcc.", "The gap of a halide in r²SCAN is typically 25 to 35% too narrow, by our tests."], "caution": "Some of these results are doubtful; see the notes after them.", "structure": {"origin_choice": 2, "cell": {"a": 10.2, "c": 7.188}, "sites": [["Al", "2c", 0.25, 0.25, 0.0907], ["Al", "2c", 0.25, 0.25, 0.5876], ["Al", "4d", 0, 0, 0], ["Al", "8i", 0.25, 0.5864, 0.6715], ["F", "2c", 0.25, 0.25, 0.3378], ["F", "2c", 0.25, 0.25, 0.8412], ["F", "4f", 0.75, 0.25, 0.2448], ["F", "8h", 0.1267, 0.8733, 0.5], ["F", "8i", 0.25, 0.0764, 0.5887], ["F", "8j", 0.1212, 0.1212, 0.0909], ["F", "16k", 0.0516, 0.6225, 0.1629]], "relaxed_in": "r²SCAN", "starting_structure": "a measured one from the Crystallography Open Database"}, "values": {"conductivity_W_per_m_K": 4.6, "conductivity_by_axis_W_per_m_K": {"a": 4.6, "b": 4.6, "c": 4.5}, "isotopically_pure_conductivity_W_per_m_K": 4.6, "conductivity_in_100_nm_grains_W_per_m_K": 4.1, "frequency_below_which_heat_is_carried_in_100_nm_grains_cm-1": {"50%": 108, "90%": 433}, "percent_of_heat_by_the_lowest_three_branches_in_100_nm_grains": 15, "lattice_thermal_diffusivity_mm2_per_s": 1.7, "isochoric_heat_capacity_MJ_per_m3_K": 2.64, "heat_carriers": {"median_free_path_nm": 7.2, "median_speed_km_per_s": 3.3, "median_lifetime_ps": 2.3, "percent_of_heat_capacity_that_carries_half_the_heat": 1.9}, "frequency_below_which_heat_is_carried_cm-1": {"50%": 100, "90%": 419}, "percent_of_heat_by_frequency_cm-1": {"0 to 100": 50, "100 to 150": 17, "150 to 200": 8, "200 to 250": 3, "250 to 300": 2, "300 to 350": 5, "350 to 400": 3, "400 to 450": 5, "450 to 500": 3, "over 500": 3}, "percent_of_heat_by_branch": {"1": 1, "2": 3, "3": 13, "4": 17, "5": 5, "6": 5, "7 to 192": 57}, "modes_that_carry_the_most_heat": [{"branch": 4, "at": "q = (1/3, 0, 0)", "equivalent_wavevectors": 4, "frequency_cm-1": 54, "speed_km_per_s": 4.8, "lifetime_ps": 9.4, "percent_of_heat": 7.1}, {"branch": 3, "at": "q = (1/3, 0, 0)", "equivalent_wavevectors": 4, "frequency_cm-1": 53, "speed_km_per_s": 4.7, "lifetime_ps": 8.1, "percent_of_heat": 6.1}, {"branch": 7, "at": "q = (0, 0, 1/5)", "equivalent_wavevectors": 2, "frequency_cm-1": 78, "speed_km_per_s": 7.9, "lifetime_ps": 5.7, "percent_of_heat": 4.5}, {"branch": 4, "at": "q = (1/3, 1/3, 0)", "equivalent_wavevectors": 4, "frequency_cm-1": 76, "speed_km_per_s": 3.9, "lifetime_ps": 8.2, "percent_of_heat": 3.4}, {"branch": 3, "at": "q = (1/3, 1/3, 0)", "equivalent_wavevectors": 4, "frequency_cm-1": 70, "speed_km_per_s": 3.4, "lifetime_ps": 11, "percent_of_heat": 3.2}, {"branch": 6, "at": "q = (1/3, 1/3, 1/5)", "equivalent_wavevectors": 8, "frequency_cm-1": 89, "speed_km_per_s": 3.8, "lifetime_ps": 4.6, "percent_of_heat": 3.1}, {"branch": 4, "at": "q = (1/3, 0, 1/5)", "equivalent_wavevectors": 8, "frequency_cm-1": 67, "speed_km_per_s": 3.6, "lifetime_ps": 4.3, "percent_of_heat": 2.9}, {"branch": 3, "at": "q = (1/3, 0, 1/5)", "equivalent_wavevectors": 8, "frequency_cm-1": 66, "speed_km_per_s": 3.1, "lifetime_ps": 5.5, "percent_of_heat": 2.6}], "heat_capacity_weighted_anharmonic_linewidth_percent_of_frequency": 2.0, "cubic_forces_at_classical_thermal_displacements_percent_of_harmonic": 15, "four_phonon_percent_of_heat_carrying_phonons_scattering": 12, "tunnelling_percent_of_conductivity": 31}, "measured": ["Measured on AlF3 (phase not stated): thermal conductivity 0.31 W/(m K) (cross-plane, 0.194-0.544 um film on sapphire)."], "ground_state": {"method": "r²SCAN", "program": "dft", "energy_above_hull_meV_per_atom": 23, "magnetic_order": "none"}, "notes_on_the_results": {"notes": ["The conductivity would be 13% higher without four-phonon scattering, and 3% lower in the relaxation-time approximation.", "Our own correction for the longest sound waves, which phono3py's mesh samples poorly, gives 11% of the conductivity.", "The grains' walls are taken to scatter every phonon. The conductivity in grains includes 1.4 W/(m K) of tunnelling, which was calculated again with the walls' scattering added to the modes' widths.", "Tunnelling isn't calculated again for the mean values without four-phonon scattering and with one isotope of each element, but is held at 1.4 W/(m K).", "By the fitted force constants, the lowest optical mode at Γ is 12 cm⁻¹, moving the atoms mostly perpendicular to c, with 96% of its kinetic energy on F (60% on F5 and 20% on F7); and the lowest mode of the waves that double the cell, at M, is 43 cm⁻¹, with 94% of its kinetic energy on F (56% on F7 and 16% on F5). Under 40 cm⁻¹ the fit can be off by tens of cm⁻¹, and can hide a weak instability. A mode can be low because its atoms are heavy, so these shares needn't show which atom is held most loosely.", "In its harmonic spectrum, by frozen waves, a mode at Γ or on the zone's boundary is too soft, beside the calculation's noise, to be sure of its frequency or that it's real.", "The remaining notes are on the crystal's structure and ground state.", "The crystal lies 23 meV per atom above another structure of this formula, a measured one (COD 1000467) in space group R-3c."]}, "run_times": {"this_property": ["Drawing of randomly displaced supercells: 4 s on 4 vCPUs (Intel Xeon).", "r²SCAN single point, 12 runs: from 37 s (192 atoms, 2 k-points) to 2.0 min (192 atoms, 4 k-points) on 4 vCPUs, summing to 14 min.", "r²SCAN single point, 7 runs: from 3 s (256 atoms, 1 k-point) to 4 s (320 atoms, 4 k-points) on one H100 GPU, summing to 22 s.", "r²SCAN single point, 7 runs: from 15 s (256 atoms, 1 k-point) to 77 s (320 atoms, 4 k-points) on 16 vCPUs (AMD EPYC), summing to 4.6 min.", "r²SCAN DFPT permittivity and Born charges with their ground state (64 atoms, 16 k-points, further k-points of its own for the field's response): 49 s on 4 vCPUs (AMD EPYC 9R45).", "phono3py and FourPhonon, phonon Boltzmann transport with three-phonon scattering and randomly sampled four-phonon processes, after a fit of force constants to given forces (64 atoms, 45 three-phonon q-points): 8.9 min on 16 vCPUs (AMD EPYC).", "Together these used 4.6 vCPU-hours and 22 s of an H100."]}}